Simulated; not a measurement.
{"formula": "YTi2TaO8", "space_group": "C2/m", "property": "spin–orbit splittings at the band edges", "method": {"name": "r²SCAN with spin–orbit coupling", "program": "our DFT code", "known_error": "In our tests on 11 semiconductors with no atom heavier than tellurium, r²SCAN's split-off energies were typically 5% under the measured ones (in Carrier and Wei, arXiv:cond-mat/0403409), while its gaps are usually too narrow, and its spin splittings have had only one test against measurement (Sakano et al., arXiv:1205.3005)."}, "notes": ["The bands, and so the gap, were made self-consistent with spin–orbit coupling, with no atom moved.", "The crystal has an inversion, which with time reversal keeps every level twofold, so no band's spins are split.", "Coordinates of k are in the reciprocal axes of the conventional cell.", "The remaining notes are on the crystal's structure and ground state.", "The gap in r²SCAN is typically 20 to 30% too narrow, by our tests."], "structure": {"cell": {"a": 6.847, "b": 6.554, "c": 6.383, "beta": 91.8}, "sites": [["Y", "2a", 0, 0, 0], ["Ti", "4i", 0.4675, 0, 0.7521], ["Ta", "2c", 0, 0, 0.5], ["O", "4i", 0.296, 0, 0.5141], ["O", "4i", 0.3232, 0, 0.9866], ["O", "8j", 0.001, 0.2073, 0.7235]], "relaxed_in": "r²SCAN", "starting_structure": "a calculated one from the Alexandria database"}, "values": {"r²SCAN_gap_without_the_coupling_eV": 2.8, "r²SCAN_gap_with_the_coupling_eV": 2.8, "valence_top_at": "Γ", "conduction_bottom_at": "zone-boundary point k = (0.5, 0.5, 0)", "valence_spin_splitting_meV": 0, "valence_spin_splitting_coefficient_α_eV_Å": 0, "conduction_spin_splitting_meV": 0, "conduction_spin_splitting_coefficient_α_eV_Å": 0}, "ground_state": {"method": "r²SCAN", "program": "our DFT code", "energy_above_hull_meV_per_atom": 98, "magnetic_order": "none"}, "repeats": [{"of": "a study of the band edges with spin–orbit coupling", "report": ["VASP calculated the crystal again in r²SCAN with spin–orbit coupling, self-consistently and with no atom moved. VASP's levels were taken at the k-points of our DFT code's edges. The bands without the coupling are our DFT code's.", "Band gap with the coupling: 2.79 eV, indirect, from Γ to the zone-boundary point k = (0.5, 0.5, 0). Here k is in the reciprocal axes of the conventional cell.", "Without the coupling, neither edge is a threefold level that lies clear of the other bands, so no split-off energy is given.", "The crystal has an inversion, which with time reversal keeps every level twofold, so no band's spins are split."]}], "notes_on_the_results": {"notes": ["Without the coupling, neither edge is a threefold level that lies clear of the other bands, so no split-off energy is given."]}, "run_times": {"this_property": ["Our DFT code, r²SCAN+SOC single point with band energies (12 atoms, 64 k-points, with a search for the band edges over many further k-points): 11 s on 16 vCPUs (AMD EPYC)."]}}